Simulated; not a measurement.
{"formula": "NbO2F", "space_group": "P-1", "property": "effective masses", "method": {"name": "r²SCAN without spin–orbit coupling or phonons, as the bare bands' conductivity masses, averaged over each edge's carriers at 300 K", "program": "The DFT code and BoltzTraP2 26.3.1", "known_error": "In our tests against HSE06 with spin–orbit coupling, r²SCAN's mean masses were 8% off for the electrons of 12 semiconductors and 13% off for the holes of nine, which were mostly too light."}, "notes": ["A carrier's mass is the harmonic mean over directions.", "The distance to the next band is the least at one k-point, among the states within 0.1 eV of the edge.", "Values are capped at 50 mₑ. A heavier mass is only rough, and the interpolation's noise can make it far too light.", "The remaining notes are on the crystal's structure and ground state.", "The gap in r²SCAN is typically 20 to 30% too narrow, by our tests."], "structure": {"cell": {"a": 5.472, "b": 5.577, "c": 13.614, "alpha": 87.02, "beta": 88.96, "gamma": 61.5}, "sites": [["Nb", "2i", 0.1235, 0.2064, 0.917], ["Nb", "2i", 0.1787, 0.1608, 0.4166], ["Nb", "2i", 0.4712, 0.5158, 0.7508], ["O", "1a", 0, 0, 0], ["O", "1b", 0, 0, 0.5], ["O", "1c", 0, 0.5, 0], ["O", "1f", 0.5, 0, 0.5], ["O", "2i", 0.1613, 0.6618, 0.1702], ["O", "2i", 0.1624, 0.6752, 0.6692], ["O", "2i", 0.324, 0.345, 0.3353], ["O", "2i", 0.3624, 0.3035, 0.8315], ["F", "1d", 0.5, 0, 0], ["F", "1g", 0, 0.5, 0.5], ["F", "2i", 0.3409, 0.8287, 0.336], ["F", "2i", 0.3336, 0.8254, 0.8371]], "relaxed_in": "r²SCAN", "starting_structure": "a calculated one from the Materials Project"}, "values": {"electron_mass_mₑ": 1.1, "electron_masses_by_direction_mₑ": {"at 24° from [1−10]": 0.53, "at 19° from [011]": 1.1, "at 20° from [11−1]": 44}, "electron_density_of_states_mass_mₑ": 2.2, "effective_density_of_conduction_states_at_300_K_per_cm3": 8.4e+19, "conduction_bottom_at": "Γ", "distance_to_the_next_conduction_band_eV": 0.15, "hole_mass_mₑ": 2.4, "hole_masses_by_direction_mₑ": {"at 5° from a": 1.1, "at 17° from [01−1]": 3.1, "at 35° from [1−1−1]": "over 50"}, "hole_density_of_states_mass_mₑ": 5.6, "effective_density_of_valence_states_at_300_K_per_cm3": 3.3e+20, "valence_top_at": "Γ", "distance_to_the_next_valence_band_eV": 0.18}, "ground_state": {"method": "r²SCAN", "program": "dft", "energy_above_hull_meV_per_atom": 95, "magnetic_order": "none"}, "notes_on_the_results": {"notes": ["Holes, whose edge lies at Γ: 1.10 mₑ at 5° from a, 3.07 at 17° from [01−1] and 1400 at 35° from [1−1−1], with a harmonic mean of 2.43. Their density-of-states mass, with all bands and valleys, is 5.61 mₑ. At the edge's own wavevector, the next band lies 0.39 eV lower. Among the states within 0.1 eV of the edge, that vertical distance falls to about 0.18 eV.", "The remaining notes are on the crystal's structure and ground state.", "The crystal lies 95 meV per atom above another structure of this formula, one from our own calculations in space group P3_121."]}, "run_times": {"this_property": ["r²SCAN single point with band energies, 5 runs (24 atoms, 32 k-points): from 18 s (bands at 263 k-points) to 55 s (bands at 320 k-points) on 16 vCPUs (Intel Xeon), summing to 2.4 min.", "BoltzTraP2, band interpolation and Boltzmann transport (24 atoms, 4 bands, 623 irreducible k-points): 10 s on 4 vCPUs (AMD EPYC).", "Together these used 39 vCPU-minutes."]}}